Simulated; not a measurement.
{"formula": "Sc2Mg3Ag2", "space_group": "C2/m", "property": "plasma frequency and Fermi velocity", "method": {"name": "r²SCAN", "program": "The DFT code and BoltzTraP2 26.3.1", "known_error": "In our tests on 28 metals, its plasma frequencies missed the measured ones by 13% in the median and were mostly too high, most of all in the magnets Fe and FeSn, at 1.7 and 2.6 times the measured."}, "notes": ["BoltzTraP2 interpolated the bands from 2664 irreducible k-points. The sums over the Fermi surface are at 300 K, without spin–orbit coupling. The plasma frequency is Drude's, unscreened. All electrons are taken to have one mean free path λ, which isn't calculated. Correlations that make electrons heavier are left out."], "caution": "The crystal's structure or ground state is in some doubt; see the notes after the results.", "structure": {"cell": {"a": 10.639, "b": 3.699, "c": 7.716, "beta": 96.06}, "sites": [["Sc", "4i", 0.3712, 0, 0.6353], ["Mg", "2a", 0, 0, 0], ["Mg", "4i", 0.2991, 0, 0.1407], ["Ag", "4i", 0.0874, 0, 0.6448]], "relaxed_in": "r²SCAN", "starting_structure": "a calculated one from the Alexandria database"}, "values": {"plasma_frequency_eV": 4.26, "rms_fermi_velocity_1e5_m_per_s": 4.77, "resistivity_times_mean_free_path_1e-16_ohm_m2": 13.9, "lowest_plasma_frequency_eV": 3.92, "highest_plasma_frequency_eV": 4.67, "resistivity_times_mean_free_path_along_best_axis_1e-16_ohm_m2": 12.2, "resistivity_times_mean_free_path_along_worst_axis_1e-16_ohm_m2": 16.1}, "ground_state": {"method": "r²SCAN", "program": "dft", "energy_above_hull_meV_per_atom": 64, "magnetic_order": "none"}, "notes_on_the_results": {"notes": ["The plasma frequency is 4.67 eV along b, 4.16 along [101] and 3.92 at 18° from [10−1], with a root mean square of 4.26. On their own k-mesh, these sums have 0.66 states per eV and atom at the Fermi level.", "The resistivity times λ is 12.2 × 10⁻¹⁶ Ω m² along b, 14.0 at 6° from [101] and 16.1 at 24° from [10−1], with a harmonic mean of 13.9.", "The remaining notes are on the crystal's structure and ground state.", "The crystal's relaxation moved far from the starting structure."]}, "run_times": {"this_property": ["r²SCAN single point with band energies, 8 runs (7 atoms, 375 k-points): from 7 s to 26 s (both of those: bands at 320 k-points) on 16 vCPUs, summing to 1.7 min.", "BoltzTraP2, band interpolation and Boltzmann transport, 4 runs (7 atoms): from 5 s (6 bands, 148 irreducible k-points) to 42 s (7 bands, 2,664 irreducible k-points) on 4 vCPUs (AMD EPYC), summing to 62 s.", "Together these used 32 vCPU-minutes."]}}